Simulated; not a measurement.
{"formula": "BaCaCuF7", "space_group": "P2_1/c", "property": "band gap", "method": {"name": "HSE06, without phonons or spin–orbit coupling", "program": "dft", "known_error": "In our tests on 44 magnetic insulators of 3d metals, HSE06 missed the measured gap, mostly an edge of absorption, by 0.7 eV on average, and was usually too wide."}, "notes": ["Excitations within a partly filled d shell can absorb light far below this gap.", "Coordinates of k are in the reciprocal axes of the conventional cell.", "The remaining notes are on the crystal's structure and ground state.", "r²SCAN can choose the wrong magnetic order, or give one to a crystal that really has none."], "structure": {"cell": {"a": 5.482, "b": 10.864, "c": 9.375, "beta": 92.11}, "sites": [["Ba", "4e", 0.2319, 0.1527, 0.4809], ["Ca", "4e", 0.225, 0.5769, 0.3621], ["Cu", "4e", 0.3085, 0.655, 0.6974], ["F", "4e", 0.0305, 0.7321, 0.7739], ["F", "4e", 0.1124, 0.5268, 0.1438], ["F", "4e", 0.1424, 0.5214, 0.6087], ["F", "4e", 0.2294, 0.7406, 0.5275], ["F", "4e", 0.3995, 0.5562, 0.8534], ["F", "4e", 0.4134, 0.1048, 0.9055], ["F", "4e", 0.5036, 0.7126, 0.2718]], "relaxed_in": "r²SCAN", "starting_structure": "a calculated one from the Alexandria database"}, "values": {"band_gap_eV": 3.62, "gap_type": "indirect", "valence_top_at": "zone-boundary point k = (0, 0.5, 0.5)", "conduction_bottom_at": "zone-boundary point k = (0.5, 0.5, 0)", "least_direct_gap_eV": 3.69, "least_direct_gap_at": "zone-boundary point k = (0.5, 0, 0)"}, "ground_state": {"method": "r²SCAN", "program": "dft", "energy_above_hull_meV_per_atom": 16, "band_gap_eV": 1.89, "magnetic_order": "antiferromagnetic"}, "run_times": {"this_property": ["HSE06 single point with band energies (40 atoms, 16 k-points, bands at 5 k-points, spin-polarised): 2.9 min on 32 vCPUs (Intel Xeon)."]}}